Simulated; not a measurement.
{"formula": "WSe6AtCl6", "space_group": "P-1", "property": "refractive index and optical absorption", "method": {"name": "r²SCAN+rVV10 by independent particles, moved to HSE06's gap, without excitons, local fields, phonons or spin–orbit coupling", "program": "dft", "known_error": "We have no test on magnets, and in our tests on 54 other crystals with direct gaps over 1.2 eV, it missed the refractive index measured below the gap by 3% on average."}, "notes": ["Spin–orbit coupling, which is left out, may change the gap and this spectrum.", "The onsets share the error of HSE06's gap. In our one test on a magnet of a 4d or 5d metal HSE06's gap was about 2 eV wider than the measured one, and in 44 magnetic insulators of 3d metals it missed by 0.7 eV on average.", "The remaining notes are on the crystal's structure and ground state.", "Nearly all the compounds of At from which the hull is built are copies of like elements' compounds, so a missing competing phase is likelier than usual.", "Spin–orbit coupling, left out unless a result names it, is strong in At. In our r²SCAN tests it raised four astatides' formation energies by 0.2 eV per At atom, lowered KAtF₄'s by as much, and narrowed the astatides' gaps by up to 0.9 eV.", "Without a U, the gap in r²SCAN+rVV10 of a compound with moments on an open d shell can be several times too narrow.", "The magnetic orders were compared without spin–orbit coupling, which is strong on W, and can change which is lowest.", "r²SCAN+rVV10 can choose the wrong magnetic order, or give one to a crystal that really has none."], "caution": "Some of these results are doubtful; see the notes after them.", "structure": {"cell": {"a": 6.729, "b": 7.36, "c": 7.989, "alpha": 92.31, "beta": 98.04, "gamma": 95.32}, "sites": [["W", "1a", 0, 0, 0], ["Se", "2i", 0.3577, 0.7249, 0.6244], ["Se", "2i", 0.4346, 0.4835, 0.2264], ["Se", "2i", 0.4746, 0.243, 0.6218], ["At", "1g", 0, 0.5, 0.5], ["Cl", "2i", 0.0831, 0.0121, 0.2937], ["Cl", "2i", 0.1246, 0.7169, 0.9825], ["Cl", "2i", 0.3185, 0.1429, 0.9738]], "relaxed_in": "r²SCAN+rVV10", "starting_structure": "a guess, made by putting other elements into another crystal's structure, with its cell estimated from like compounds, by learned potentials and a fit to DFT's volumes"}, "values": {"refractive_index_at_long_wavelengths": 2.57, "electronic_permittivity": 6.6, "refractive_index_at_589_nm": 3.03, "refractive_index_at_589_nm_by_polarisation": {"at 41° from c": 2.8, "at 43° from b": 2.99, "at 18° from a": 3.28}, "birefringence_at_long_wavelengths": 0.284, "birefringence_at_589_nm": 0.475, "abbe_number": null, "onset_of_direct_absorption_at_1_per_μm_eV": 1.33, "onset_above_band_gap_eV": 0.13, "onset_of_direct_absorption_at_10_per_μm_eV": 2.21, "direct_absorption_at_589_nm_per_μm": 5.7, "efficiency_of_an_ideal_solar_cell_0.5_μm_thick_by_direct_absorption_percent": 24.7}, "ground_state": {"method": "r²SCAN+rVV10", "program": "dft", "energy_above_hull_meV_per_atom": 3, "magnetic_order": "antiferromagnetic", "kind_of_order_is_decided_in_this_method": false}, "notes_on_the_results": {"notes": ["Every transition is moved up by 0.90 eV, which makes the least direct gap 1.32 eV, as in HSE06. The band gap in HSE06 is 1.20 eV, and without phonons nothing is absorbed between the two.", "The transition across r²SCAN+rVV10's least direct gap is forbidden or nearly so: its Kane energy 2|p|²/m is under 0.01 eV. The first transition at that point whose mean Kane energy is 1 eV or more lies 1.85 eV higher.", "Some polarisation reaches 1 per μm at 1.32 eV, and each has done so by 1.68 eV. But they don't all reach it at once until 2.09 eV.", "Up to 8 eV, the mean ε₂, smoothed by 0.1 eV, has peaks of 4.8 at 2.9 eV, 8.7 at 4.5 eV, 4.6 at 6.1 eV and 3.9 at 7.6 eV.", "Light of 589 nm lies above the direct gap, so the index there is the real part of a complex one, which we haven't tested and which can change fast with the wavelength. The mean index rises by 0.2070 from 656 to 486 nm, for an Abbe number of 9.8, which doesn't count, since the crystal absorbs at or near those wavelengths.", "Sunlight (AM1.5G) offers 39.9 mA/cm² above the band gap of 1.20 eV, of which a film 500 nm thick on a mirror, with no reflection at its front, absorbs 29.8 by direct transitions. With only the radiative loss of a perfect absorber with that gap, a film's efficiency would be 24.7%. That is as uncertain as the absorption near the edge.", "The shift exceeds the gap that it corrects, so the strength of the absorption near the edge is uncertain. Where that absorption is strong, the index is uncertain too, even at long wavelengths. In a magnet one shift for all transitions is crude, and those within an ion's own shell, which colour many such crystals, are missing. Local fields would lower the index and the absorption most for light polarised perpendicular to its chains. With At, spin–orbit coupling could lower the edge by anything from almost nothing to about 1.2 eV, and no value from this spectrum is corrected for that. If p, d or f levels of W and At form a band edge, spin–orbit coupling mixes them, which can brighten a weak or forbidden transition, though not one that parity forbids, and can shrink the spread between polarisations.", "The remaining notes are on the crystal's structure and ground state.", "The magnetic order is undecided, since the lowest states are too close to rank with confidence.", "The gap depends on the order: in r²SCAN+rVV10 and on the same k-points, another state, with a net moment of 1.0 μB per formula unit, has a gap that is 0.08 eV narrower.", "The ground state's band edges weren't searched for again with spin–orbit coupling, so its gap with that may be too wide."]}, "run_times": {"this_property": ["HSE06 single point with band energies (28 atoms, 12 k-points, bands at 8 k-points, spin-polarised): 5.7 min on 32 vCPUs (Intel Xeon).", "r²SCAN+rVV10 single point with independent-particle optics, 2 runs (28 atoms, 60 k-points, spin-polarised): 4.2 min (1 k-point for the optics, 46 empty bands) and 2.0 h (148 empty bands, k·p interpolation between the k-points) on 16 vCPUs (Intel Xeon).", "Together these used 36 vCPU-hours."]}}